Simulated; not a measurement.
{"formula": "Bi3Mn2Sb3O14", "space_group": "R-3m", "property": "magnetic ground state among collinear orders", "method": {"name": "r²SCAN+U (U = 1.7 eV on Mn)", "program": "dft", "known_error": "On oxides and halides with a U in our tests, it told rightly whether a magnet has a net moment or is an antiferromagnet in 158 of 184, missed measured ordered moments by 0.3 μB on average, and gave an order to 10 of 11 that really have none. Its competing phases and elements may have used any of our builds. Put on one zero, their energies agreed within 0.13 meV per atom in nine of ten, but about one magnetic run in fifty ended in another state."}, "notes": ["The moments are spins alone, and a site's is that within a sphere whose radius is about 0.4 of its atom's shortest bond.", "A label such as Mn1 counts that element's sites, in the structure's order.", "The values with spin–orbit coupling rest on a further run, with no atom moved and the spins started along c. All the others leave it out.", "In our tests on oxides of divalent Mn or Ni, the gap in r²SCAN with a U was mostly too narrow, by up to 1.8 eV.", "With spin–orbit coupling a gap in r²SCAN+U is usually too narrow, so it needn't be nearer the real one than the gap without."], "caution": "Some of these results are doubtful; see the notes after them.", "values": {"magnetic_order": "ferrimagnetic", "kind_of_order_is_decided_in_this_method": true, "net_moment_μB_per_formula_unit": 0.0, "site_moments_μB": {"Mn1": 4.09, "Mn2": -4.24}, "with_spin_orbit": {"sizes_of_spin_moments_μB": {"Mn": {"from": 4.09, "to": 4.24}}}, "without_it_on_the_same_k_points": {"sizes_of_spin_moments_μB": {"Mn": {"from": 4.09, "to": 4.24}}}, "list_of_orders": [{"order": "spins opposed in 2/3 of the Mn1–Mn2 pairs at 5.24 Å and 2/3 of the Mn1–Mn1 pairs at 7.34 Å", "energy_meV_per_magnetic_atom": -4.3}, {"order": "the ground state's order (spins opposed in all of the Mn1–Mn2 pairs at 5.24 Å and none of the Mn1–Mn1 pairs at 7.34 Å)", "energy_meV_per_magnetic_atom": -4.3}, {"order": "spins opposed in half of the Mn1–Mn2 pairs at 5.24 Å and 1/3 of the Mn1–Mn1 pairs at 7.34 Å", "energy_meV_per_magnetic_atom": -3.7}, {"order": "parallel spins", "energy_meV_per_magnetic_atom": 0}]}, "structure": {"cell": {"a": 7.469, "c": 17.813}, "sites": [["Bi", "9d", 0.5, 0, 0.5], ["Mn", "3a", 0, 0, 0], ["Mn", "3b", 0, 0, 0.5], ["Sb", "9e", 0.5, 0, 0], ["O", "6c", 0, 0, 0.1132], ["O", "18h", 0.1329, 0.8671, 0.6841], ["O", "18h", 0.148, 0.852, 0.4422]], "relaxed_in": "r²SCAN+U (U = 1.7 eV on Mn)", "starting_structure": "a calculated one from the Materials Project"}, "ground_state": {"method": "r²SCAN+U", "program": "dft", "energy_above_hull_meV_per_atom": 0}, "notes_on_the_results": {"notes": ["By their coarse meshes of k-points, the list's energies can be several meV off.", "Spins are opposed in all of the Mn1–Mn2 pairs at 5.24 Å and in none of the Mn1–Mn1 pairs at 7.34 Å.", "This is the lowest state found from seven collinear starts. The list's distances and energies, per Mn, are from rougher runs with fewer k-points, on the structure relaxed from parallel spins. With the full k-points, and relaxed only where that promised a gain, this state lies 4.3 meV per Mn below parallel spins. Relaxing this order promised next to no gain, so its structure is the one to which the parallel start relaxed. The list leaves out further states, from −3.0 up."]}}